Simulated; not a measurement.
{"formula": "LaCe2YN4", "space_group": "P2/m", "property": "band gap", "method": {"name": "HSE06, without phonons or spin–orbit coupling", "program": "dft", "known_error": "In our tests HSE06 left no gap in two magnets that are measured to have one of about 1 eV or more."}, "notes": ["The calculation keeps the crystal's symmetry, so it could miss a gap that needs orbitals or charges to order, or atoms to pair.", "The remaining notes are on the crystal's structure and ground state.", "r²SCAN leaves the 4f electron of trivalent Ce at the Fermi level, which can make an insulator a metal. A partly filled 4f shell has several states in r²SCAN, and a calculation can end in one that is up to 0.1 eV per atom above the lowest.", "r²SCAN can give a metal moments that are too large, or that the real one lacks, and can choose the wrong order."], "values": {"band_gap_eV": 0.0, "sizes_of_the_largest_moments_within_atomic_spheres_μB": {"Ce": 0.9}}, "structure": {"cell": {"a": 6.212, "b": 3.588, "c": 6.249, "beta": 109.36}, "sites": [["La", "1a", 0, 0, 0], ["Ce", "1e", 0.5, 0.5, 0], ["Ce", "1g", 0.5, 0, 0.5], ["Y", "1f", 0, 0.5, 0.5], ["N", "2m", 0.2516, 0, 0.7394], ["N", "2n", 0.261, 0.5, 0.2671]], "relaxed_in": "r²SCAN", "starting_structure": "a calculated one from the Alexandria database"}, "ground_state": {"method": "r²SCAN", "program": "dft", "energy_above_hull_meV_per_atom": 26, "band_gap_eV": 0.0, "magnetic_order": "antiferromagnetic"}, "run_times": {"this_property": ["HSE06 single point with band energies, 2 runs (16 atoms, 70 k-points, bands at 10 k-points, spin-polarised): 36 to 88 min each on 16 vCPUs (Intel Xeon).", "PBEsol+U single point, 2 runs (16 atoms, 8 k-points, spin-polarised): 27 to 45 s each on 4 vCPUs (Intel Xeon).", "PBEsol+U search for the lowest filling of the orbitals (16 atoms, 8 k-points, spin-polarised, light settings): 2.2 min on 4 vCPUs (Intel Xeon).", "Together these used 34 vCPU-hours."]}}